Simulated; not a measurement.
{"formula": "Hf2RuPdBi2", "space_group": "I-42d", "property": "refractive index and optical absorption", "method": {"name": "r²SCAN by independent particles, moved to HSE06's gap, without excitons, local fields, phonons or spin–orbit coupling", "program": "dft", "known_error": "In our tests on 54 crystals with direct gaps over 1.2 eV, it missed the refractive index measured below the gap by 3% on average, while Abbe numbers were about a quarter too high, and absorption near the edge was often only half the measured."}, "notes": ["The onsets share the error of HSE06's gap. In our tests on 13 compounds of Ru, Rh or Os without moments, to which it gave under 2.3 eV, HSE06's gap was always wider than the measured one, by 0.35 eV on average.", "The remaining notes are on the crystal's structure and ground state.", "Without spin–orbit coupling, the gap in r²SCAN of a compound of Pb, Bi or Po can be far wider than the real one, as it is in PbTe and Bi₂Te₃."], "caution": "Some of these results are doubtful; see the notes after them.", "values": {"refractive_index_at_long_wavelengths": 4.43, "electronic_permittivity": 19.6, "refractive_index_at_589_nm": 5.17, "refractive_index_at_589_nm_by_polarisation": {"across c": 5.12, "along c": 5.29}, "birefringence_at_long_wavelengths": 0.034, "birefringence_at_589_nm": 0.168, "abbe_number": null, "onset_of_direct_absorption_at_1_per_μm_eV": 0.61, "onset_above_band_gap_eV": 0.06, "onset_of_direct_absorption_at_10_per_μm_eV": 1.58, "direct_absorption_at_589_nm_per_μm": 24, "efficiency_of_an_ideal_solar_cell_0.5_μm_thick_by_direct_absorption_percent": 16.3}, "structure": {"cell": {"a": 6.424, "c": 12.797}, "sites": [["Hf", "8d", 0.2403, 0.25, 0.125], ["Ru", "4a", 0, 0, 0], ["Pd", "4b", 0, 0, 0.5], ["Bi", "8d", 0.7517, 0.25, 0.125]], "relaxed_in": "r²SCAN", "starting_structure": "a calculated one from the Open Quantum Materials Database"}, "ground_state": {"method": "r²SCAN", "program": "dft", "energy_above_hull_meV_per_atom": 31, "magnetic_order": "none"}, "notes_on_the_results": {"notes": ["Every transition is moved up by 0.21 eV, which makes the least direct gap 0.55 eV, as in HSE06. That is also its band gap.", "The transition across r²SCAN's least direct gap, at Γ, is allowed: its Kane energy 2|p|²/m is 2.92 eV, as a mean over polarisations (3.0 across c and 2.8 along c). That is summed over the 3 transitions within about 0.03 eV of the lowest.", "The polarisations' onsets lie close together: their spread, from where one reaches 1 per μm to where all do, is 0.01 eV.", "Up to 8 eV, the mean ε₂, smoothed by 0.1 eV, has a peak of 25 at 2.7 eV.", "Light of 589 nm lies above the direct gap, so the index there is the real part of a complex one, which we haven't tested and which can change fast with the wavelength. The mean index rises by 0.1393 from 656 to 486 nm, for an Abbe number of 30.0, which doesn't count, since the crystal absorbs at or near those wavelengths.", "Sunlight (AM1.5G) offers 64.8 mA/cm² above the band gap of 0.55 eV, of which a film 500 nm thick on a mirror, with no reflection at its front, absorbs 61.7. With only the radiative loss of a perfect absorber with that gap, a film's efficiency would be 16.3%."]}, "run_times": {"this_property": ["HSE06 single point with band energies (12 atoms, 75 k-points, bands at 4 k-points): 92 s on 16 vCPUs (AMD EPYC).", "r²SCAN single point with independent-particle optics (12 atoms, 147 k-points, 206 bands, k·p interpolation between the k-points): 2.2 min on 4 vCPUs (AMD EPYC).", "r²SCAN single point with independent-particle optics (12 atoms, 147 k-points, 1 k-point for the optics, 56 empty bands): 50 s on 4 vCPUs (AMD EPYC).", "Together these used 37 vCPU-minutes."]}}